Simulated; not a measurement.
{"formula": "GaAlS3", "space_group": "Cc", "property": "Seebeck coefficient against doping and temperature", "of": {"carriers": "electrons"}, "method": {"name": "Boltzmann equation at a constant relaxation time, on r²SCAN's bands with spin–orbit coupling", "program": "The DFT code and BoltzTraP2 26.3.1", "known_error": "In our only tests with gaps over 1 eV in r²SCAN, on three oxides and TiCoSb, whose gaps reach 2.2 eV, it fell short of all 14 measured coefficients, typically by a third."}, "notes": ["BoltzTraP2 interpolated the bands from 288 k-points that symmetry leaves distinct, and misses further points near the edges by about 1 meV.", "Each mass is that of one parabolic band with as many electrons and the same conductivity or Seebeck coefficient.", "The values without an axis are for grains of all orientations side by side. In so low a symmetry the axes are the conductivity's principal ones, which are found anew at each doping and temperature.", "While one sign of carrier conducts, the coefficient depends on how the relaxation time changes with energy, and not on its length. The second set of values has scattering in proportion to the density of states, which in doped crystals missed measurements by more, nearly always falling short, and sometimes had the wrong sign.", "Doping only moves the Fermi level in the static crystal's bands, which is crude at 10²¹ per cm³. Phonon drag and polarons are left out, and whether the crystal can be so doped or so heated isn't calculated.", "The remaining notes are on the crystal's structure and ground state.", "The gap in r²SCAN is typically 20 to 30% too narrow, by our tests."], "caution": "Some of these results are doubtful; see the notes after them.", "values": {"net_doping_per_cm3": [1e+18, 1e+19, 1e+20, 1e+21], "seebeck_coefficient_microvolt_per_K": {"300 K": [-403, -226, -152, -88], "600 K": [-636, -442, -275, -140], "900 K": [-736, -539, -348, -175]}, "seebeck_coefficient_with_scattering_by_density_of_states_microvolt_per_K": {"300 K": [-318, -135, 12, -1], "600 K": [-463, -267, -90, 2], "900 K": [-562, -365, -174, -37]}, "seebeck_coefficient_by_axis_microvolt_per_K": {"best conducting": {"300 K": [-404, -226, -150, -88], "600 K": [-634, -440, -273, -136], "900 K": [-731, -534, -342, -169]}, "second": {"300 K": [-398, -220, -163, -90], "600 K": [-647, -454, -285, -144], "900 K": [-743, -546, -354, -178]}, "third": {"300 K": [-406, -230, -142, -85], "600 K": [-626, -433, -268, -142], "900 K": [-736, -539, -348, -182]}}, "conductivity_over_relaxation_time_1e18_per_ohm_m_s": {"300 K": [0.063, 0.59, 4.3, 26], "600 K": [0.035, 0.34, 3.0, 22], "900 K": [0.024, 0.24, 2.3, 19]}, "conductivity_over_relaxation_time_by_axis_1e18_per_ohm_m_s": {"best conducting": {"300 K": [0.08, 0.76, 5.5, 34], "600 K": [0.044, 0.44, 3.9, 28], "900 K": [0.03, 0.3, 2.9, 23]}, "second": {"300 K": [0.054, 0.51, 3.8, 26], "600 K": [0.032, 0.31, 2.9, 22], "900 K": [0.023, 0.23, 2.2, 19]}, "third": {"300 K": [0.053, 0.51, 3.5, 19], "600 K": [0.028, 0.27, 2.4, 17], "900 K": [0.019, 0.19, 1.8, 15]}}, "fermi_level_above_the_conduction_band_bottom_eV": {"300 K": [-0.05, 0.02, 0.11, 0.22], "600 K": [-0.21, -0.09, 0.04, 0.19], "900 K": [-0.41, -0.23, -0.05, 0.15]}, "conductivity_mass_in_electron_masses": {"300 K": [0.45, 0.47, 0.66, 1.1], "600 K": [0.81, 0.82, 0.92, 1.3], "900 K": [1.2, 1.2, 1.2, 1.5]}, "seebeck_mass_in_electron_masses": {"300 K": [0.5, 0.55, 1.3, 3.1], "600 K": [1.5, 1.6, 1.9, 2.8], "900 K": [2.2, 2.2, 2.3, 2.6]}, "highest_power_factor_over_relaxation_time_1e10_W_per_m_K2_s": {"300 K": 21, "600 K": 44, "900 K": 58}, "doping_at_that_power_factor_per_cm3": {"300 K": 7e+20, "600 K": 9e+20, "900 K": 1e+21}, "seebeck_coefficient_at_that_power_factor_microvolt_per_K": {"300 K": -105, "600 K": -149, "900 K": -175}, "gap_of_these_bands_eV": 2.76}, "structure": {"cell": {"a": 11.277, "b": 6.476, "c": 7.04, "beta": 121.31}, "sites": [["Ga", "4a", 0, 0.0996, 0], ["Al", "4a", 0.1583, 0.4325, 0.4885], ["S", "4a", 0.127, 0.09, 0.3844], ["S", "4a", 0.2933, 0.4208, 0.8701], ["S", "4a", 0.4588, 0.0887, 0.3562]], "relaxed_in": "r²SCAN", "starting_structure": "a calculated one, made by putting other elements into a structure from the Materials Project or the Crystallography Open Database and relaxing it with the learned potential PET-OMat"}, "ground_state": {"method": "r²SCAN", "program": "dft", "energy_above_hull_meV_per_atom": 10, "magnetic_order": "none"}, "notes_on_the_results": {"notes": ["The bands have a gap of 2.76 eV, against a gap of 2.76 eV without spin–orbit coupling.", "Within 0.3 eV of their bottom, the conduction bands have minima at Γ (one valley), at a point near k = (0.95, 0.36, −0.3) (4 valleys, 0.13 eV higher), at a point near k = (1, 0.31, −0.5) (2 valleys, in one spin–orbit branch, 0.27 eV higher), at a point near k = (0, 0.67, 0) (2 valleys, 0.28 eV higher) and further off at other points. Here k is in the reciprocal axes of the conventional cell. Valleys with a barrier of under 15 meV between them count as one. Where the coupling parts the spins, a valley that is named for a point may lie beside it.", "The highest power factor is sought among the dopings of 10¹⁷ to 10²¹ per cm³ that give the coefficient the carriers' own sign, and leave the Fermi level within 0.5 eV of the gap. At 900 K it is still rising at one of those limits.", "The remaining notes are on the crystal's structure and ground state.", "The crystal lies 10 meV per atom above another structure of this formula, one built by analogy with a form of GaCrSe₃, in space group Pnma."]}, "run_times": {"this_property": ["r²SCAN+SOC single point with band energies, 3 runs (10 atoms, 48 k-points): from 16 s (bands at 55 k-points) to 36 s (bands at 228 k-points) on 16 vCPUs (AMD EPYC), summing to 70 s.", "BoltzTraP2, band interpolation and Boltzmann transport (10 atoms, 16 bands, 288 irreducible k-points): 7 s on 4 vCPUs (Intel Xeon).", "BoltzTraP2, band interpolation and search for valleys (10 atoms, 16 bands, 288 irreducible k-points): 4 s on 4 vCPUs (Intel Xeon).", "Together these used 19 vCPU-minutes."]}}